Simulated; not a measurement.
{"formula": "SrLa4Bi5", "space_group": "Immm", "property": "orbital make-up of the electronic states", "method": {"name": "r²SCAN+rVV10, with Löwdin's projections of the states", "program": "our DFT code", "known_error": "In our tests on 61 crystals, our DFT code and VASP agreed within 0.05 eV on a centre and 1 point on a share nine times in ten, but another choice of orbitals often changes a share by 10 to 60% of itself, and typically moves a centre by 0.1 eV, or by 0.3 for an early metal's d and 0.7 for a metal's p."}, "notes": ["Our DFT code projects the states on free atoms' orbitals, made orthogonal by Löwdin's method, and our own script averages over energy, so counts and shares are approximate.", "A shell's centre is the mean energy of the middle 80% of its filled states, over all its element's atoms, and its marks are the means around their 10% and 90% points. Its count includes its share of the bonds, so a formally empty shell has one too.", "Energies are from the Fermi level, and states are counted down to −12 eV, or −17 for La 5d, Bi 6s and Bi 6p. A shell may have gaps between its marks, so its centre is a mean and needn't be a level. Weight in a distant band can pull a mark far out, and the centre too.", "Densities of states are of both spins, and are converged to about 5%, except beside narrow peaks and in dips. Those at the Fermi level are averaged over about 0.1 eV, so beside a steep edge they take in its tail.", "The rest of the states lies in shells that aren't named, such as most elements' outer s, or in no orbital, as between the atoms. Most metals' empty p shells aren't projected on, so their neighbours' counts and shares take in part of that weight.", "The empty d shell of Sr is projected on for the shares, and not for the counts.", "The d shells of Sr and La are wide enough to take in part of the neighbours' states, so their weight in the filled states and at the Fermi level can be too high.", "The f shell of La is empty in the free atom, so its count is mixed in from other states, and its weight in the filled states and at the Fermi level depends much on the projection.", "These states are calculated without spin–orbit coupling, which would split Bi 6p."], "structure": {"cell": {"a": 4.7, "b": 6.649, "c": 23.575}, "sites": [["Sr", "2a", 0, 0, 0], ["La", "4i", 0, 0, 0.2006], ["La", "4i", 0, 0, 0.4013], ["Bi", "2d", 0.5, 0, 0.5], ["Bi", "4j", 0.5, 0, 0.1045], ["Bi", "4j", 0.5, 0, 0.301]], "relaxed_in": "r²SCAN+rVV10", "starting_structure": "a calculated one from the Alexandria database"}, "values": {"filled_shells": {"La 5d": {"electrons_per_atom": 2.0, "centre_eV": null, "lower_mark_eV": null, "upper_mark_eV": -0.5}, "La 4f": {"electrons_per_atom": 0.1, "centre_eV": -0.68, "lower_mark_eV": -3.1, "upper_mark_eV": -0.1}, "Bi 6s": {"electrons_per_atom": 1.7, "centre_eV": -9.74, "lower_mark_eV": -10.0, "upper_mark_eV": -9.5}, "Bi 6p": {"electrons_per_atom": 3.9, "centre_eV": -1.17, "lower_mark_eV": -2.3, "upper_mark_eV": -0.3}}, "states_at_the_fermi_level_per_eV_per_atom": 0.46, "mean_states_per_eV_per_atom_in_ranges_from_the_fermi_level": {"−1.5 to 0 eV": 1.35, "−0.3 to 0 eV": 0.81, "0 to 0.3 eV": 0.26, "0 to 1.5 eV": 0.17}, "shares_at_the_fermi_level_percent": {"Bi 6p": 68, "La 5d": 16, "La 4f": 8, "Sr 4d": 5, "the rest": 2}, "states_at_the_fermi_level_per_eV_per_atom_of_its_element": {"Sr 4d": 0.21, "La 5d": 0.18, "La 4f": 0.097, "Bi 6s": 0.002, "Bi 6p": 0.63}}, "ground_state": {"method": "r²SCAN+rVV10", "program": "our DFT code", "energy_above_hull_meV_per_atom": 44, "magnetic_order": "none"}, "notes_on_the_results": {"notes": ["Part of La 5d lies far down, among the s bands, which pull its lower mark down to −6.9 eV, and can pull its centre too, which comes out at −1.46 eV, so neither is given as a value.", "Within 1.5 eV of the Fermi level the density of states, per eV and atom and averaged over about 0.1 eV, is highest (2.50) at −1.20 eV. It stays above half of that from −1.33 to −0.43 eV. Within 1.5 eV of the Fermi level it is lowest (0.023) at +0.65 eV.", "The remaining notes are on the crystal's structure and ground state.", "Spin–orbit coupling takes the ground state's density of states at the Fermi level from 0.46 to 0.30 per eV per atom."]}, "run_times": {"this_property": ["Our DFT code, r²SCAN+rVV10 single point with density of states, 2 runs (10 atoms, 8×8×8 k-mesh, 14×14×14 k-mesh for the density of states): 91 to 93 s each on 16 vCPUs (AMD EPYC).", "Of these, the runs added for the analysis of the shells (methods run: r²SCAN+rVV10) used 25 vCPU-minutes.", "Of these, the runs added for the analysis of the Fermi level (methods run: r²SCAN+rVV10) used 24 vCPU-minutes.", "A calculation may also rest on runs that weren't added for it."]}}